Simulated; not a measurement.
{"material": "Hf(0001) on NaF(110) (rock salt structure)", "family": "metal films on oxides and halides", "design": {"metal": "Hf(0001)", "substrate": "NaF(110)"}, "interface": "Hf(0001) on NaF(110) (rock salt structure)", "metal_structure": "hcp", "model": "A clean film on a clean face, at 0 K. It is strained to a common cell with at least six of its atoms to a layer, and never to a smaller one or a multiple of that, even where the two lattices match, so it usually meets the face at many different sites. The work of adhesion is the work to part them, or twice the metal's surface energy if that is less. The contact angle follows from it by the Young–Dupré equation.", "method": "r²SCAN+rVV10 with PAW at 450 eV, in the DFT code. The learned potential PET-MAD searched for the face's reconstruction and the film's placing, and DFT relaxed the lowest that it found, with the ceramic's lower half held and the film's outer layers rigid. There is no dipole correction. Each material's crystal and surface energy, and an insulator's band edges, were calculated once beforehand, and aren't among this design's timed runs.", "check_against_measurements": {"summary": "The work of adhesion was compared with published wetting, mostly read at second hand (Harding 1970, Ogino 1973, Li 1992, Gladkikh 2015, and others). Nearly all is of liquid drops, whose works were divided by 0.78, the median ratio of the liquids' measured tensions to the calculated surface energies. On 46 pairs, changes were 0.73 J/m² off, against 0.84 for predicting none, but changes of substrate alone were no better than predicting none, and Fe, Co and Ni on silica came out about 1 J/m² too low. So the least change is supported only for a change of metal. A single contact angle, fitted to all pairs, does better, at 0.60. Pairs that reacted in the laboratory were left out, though some are allowed here, such as Ti on MgO. The angle was not scored, and the height and the barrier are unchecked. Three pairs that were found later, on Y₂O₃ and BaTiO₃, were missed by 0.4 to 0.6 J/m², and leave those figures nearly as they are. Only 16 of the listed crystals were compared, so the rest are unchecked, as are films of Sb, Bi and compounds.", "properties": {"work of adhesion": {"bar": "missed, with an error in a change of 0.73 J/m² where at most 0.45 was allowed, and 73% of signs right where 80% were needed", "least_change_taken_as_resolved": "0.8 J/m²"}}, "failed": {"a work of adhesion's change between two substrates": "an error in a change of 0.68 J/m², against a bar of 0.45 and 0.60 for predicting no change"}}, "work_of_adhesion_J_per_m2": 0.92, "work_to_part_J_per_m2": 0.92, "work_to_part_before_sides_relax_J_per_m2": 1.89, "work_to_part_by_PET_MAD_J_per_m2": 1.08, "given_back_as_sides_relax_J_per_m2": {"film": 0.31, "ceramic": 0.65}, "contact_angle_degrees": 125, "metal_surface_energy_J_per_m2": 2.17, "ceramic_surface_energy_mean_of_both_faces_J_per_m2": 0.83, "first_layer_above_highest_ceramic_atom_angstrom": 2.25, "first_layer_to_nearest_ceramic_atom": {"Hf–F": {"least_angstrom": 2.1, "mean_angstrom": 3.0, "film_atoms": 10, "film_atoms_near_the_least": 5, "near_means_within_angstrom": 0.35}, "Hf–Na": {"least_angstrom": 3.14, "mean_angstrom": 3.26, "film_atoms": 10, "film_atoms_near_the_least": 10, "near_means_within_angstrom": 0.35}}, "in_the_top_angstrom_of_a_cell_of_the_bare_face": "1 F and 1 Na", "area_angstrom2": 88.6, "film_principal_strains": [0.0145, -0.006], "angle_as_laid_between_film_shortest_in_plane_bond_and_face_shortest_repeat_degrees": 25.2, "k_mesh": [5, 2, 1], "electron_barrier_with_HSE06_edges_eV": 1.64, "ceramic_HSE06_gap_on_its_mesh_eV": 8.73, "barrier_range_over_the_middle_atoms_eV": 0.6, "barrier_definition": "The bulk's HSE06 conduction edge, lined up on the electrostatic potential at the slab's middle atoms, less the slab's r²SCAN+rVV10 Fermi level. The range is the span of those atoms' line-ups. That span is between single sites of a thin, relaxed slab, and isn't the mean's error. In 173 test designs the innermost atoms alone moved the mean by at most about 0.25 eV.", "bulk_HSE06_and_r2SCAN_edges_seconds_on_16_CPUs": 4, "structure_relaxed_by_PET_MAD": {"cell_angstrom": [[3.232, 4.571, 0.0], [-12.928, 9.141, 0.0], [0.0, 0.0, 29.531]], "elements": ["F", "F", "F", "F", "F", "F", "Na", "Na", "Na", "Na", "Na", "Na", "F", "F", "F", "F", "F", "F", "Na", "Na", "Na", "Na", "Na", "Na", "F", "F", "F", "F", "F", "F", "Na", "Na", "Na", "Na", "Na", "Na", "F", "F", "F", "F", "F", "F", "Na", "Na", "Na", "Na", "Na", "Na", "F", "F", "F", "F", "F", "F", "Na", "Na", "Na", "Na", "Na", "Na", "F", "F", "F", "F", "F", "F", "Na", "Na", "Na", "Na", "Na", "Na", "Hf", "Hf", "Hf", "Hf", "Hf", "Hf", "Hf", "Hf", "Hf", "Hf", "Hf", "Hf", "Hf", "Hf", "Hf", "Hf", "Hf", "Hf", "Hf", "Hf", "Hf", "Hf", "Hf", "Hf", "Hf", "Hf", "Hf", "Hf", "Hf", "Hf", "Hf", "Hf", "Hf", "Hf", "Hf", "Hf", "Hf", "Hf", "Hf", "Hf"], "positions_angstrom": [[-9.696, 11.424, 5.5], [-6.464, 6.853, 5.5], [-6.464, 11.424, 5.5], [-3.232, 6.853, 5.5], [-0.0, 2.282, 5.5], [-0.0, 6.853, 5.5], [-9.695, 9.138, 5.534], [-3.231, 9.138, 5.534], [-6.463, 9.138, 5.534], [-3.231, 4.568, 5.534], [-9.695, 13.709, 5.534], [0.001, 4.568, 5.534], [-8.079, 9.139, 7.065], [-4.847, 4.569, 7.065], [-4.847, 9.139, 7.065], [-1.615, 4.569, 7.065], [-11.311, 9.139, 7.065], [1.616, 4.569, 7.065], [-8.08, 11.424, 7.053], [-4.848, 6.854, 7.053], [-8.08, 6.854, 7.053], [-1.616, 6.854, 7.053], [-11.312, 11.424, 7.053], [-1.616, 2.283, 7.053], [-9.696, 11.427, 8.72], [-6.464, 6.856, 8.72], [-9.696, 6.856, 8.72], [-3.232, 6.856, 8.72], [-0.0, 2.285, 8.72], [-3.232, 2.285, 8.72], [-9.696, 9.141, 8.72], [-6.464, 4.571, 8.72], [-6.464, 9.141, 8.72], [-3.232, 4.571, 8.72], [0.0, 0.0, 8.72], [-0.0, 4.571, 8.72], [-8.074, 9.126, 10.44], [-4.864, 4.565, 10.401], [-4.862, 9.155, 10.473], [-1.588, 4.563, 10.472], [-11.314, 9.151, 10.351], [1.639, 4.585, 10.4], [-8.082, 11.433, 10.294], [-4.858, 6.873, 10.284], [-8.098, 6.862, 10.287], [-1.622, 6.846, 10.278], [1.635, 2.275, 10.288], [-1.598, 2.284, 10.293], [-9.693, 11.426, 11.976], [-6.36, 6.845, 12.075], [-6.459, 11.428, 11.981], [-3.228, 6.842, 11.877], [-0.061, 2.346, 12.029], [-0.044, 6.832, 12.078], [-9.741, 9.145, 11.986], [-3.226, 9.118, 11.964], [-6.525, 9.182, 12.037], [-3.282, 4.559, 11.892], [3.283, 4.57, 11.973], [0.132, 4.557, 11.946], [-8.381, 9.004, 13.924], [-6.231, 3.812, 14.125], [-5.534, 9.549, 14.08], [-3.454, 5.135, 14.018], [-11.325, 9.164, 13.494], [1.835, 4.538, 13.804], [-8.105, 11.538, 13.56], [-4.746, 7.014, 13.637], [-8.023, 6.903, 13.479], [-1.712, 6.627, 13.599], [1.625, 2.201, 13.535], [-1.643, 2.213, 13.625], [-6.055, 6.864, 16.742], [-2.969, 8.328, 16.213], [-8.552, 8.796, 16.044], [-5.661, 9.977, 16.159], [-11.149, 10.552, 16.572], [-8.26, 11.859, 16.671], [-13.706, 12.36, 16.596], [-10.918, 13.667, 15.968], [-16.251, 14.143, 16.115], [-13.404, 15.545, 16.673], [-6.777, 8.693, 18.929], [-3.902, 9.831, 18.947], [-9.352, 10.321, 18.97], [-6.274, 11.786, 18.887], [-11.838, 12.287, 18.932], [-9.03, 13.633, 18.933], [-14.542, 14.009, 18.978], [-11.526, 15.397, 18.974], [-4.025, 6.747, 18.929], [-14.173, 17.367, 18.919], [-5.987, 6.876, 21.517], [-3.078, 8.248, 21.517], [-8.572, 8.705, 21.517], [-5.664, 10.076, 21.517], [-11.158, 10.533, 21.517], [-8.249, 11.904, 21.517], [-13.744, 12.361, 21.517], [-10.835, 13.732, 21.517], [-16.329, 14.189, 21.517], [-13.42, 15.56, 21.517], [-6.741, 8.552, 24.03], [-3.832, 9.923, 24.03], [-9.327, 10.38, 24.03], [-6.418, 11.752, 24.03], [-11.912, 12.209, 24.03], [-9.004, 13.58, 24.03], [-14.498, 14.037, 24.03], [-11.589, 15.408, 24.03], [-4.156, 6.724, 24.03], [-14.175, 17.236, 24.03]]}, "structure_relaxed_by_DFT": {"cell_angstrom": [[3.232, 4.571, 0.0], [-12.928, 9.141, 0.0], [0.0, 0.0, 29.531]], "elements": ["F", "F", "F", "F", "F", "F", "Na", "Na", "Na", "Na", "Na", "Na", "F", "F", "F", "F", "F", "F", "Na", "Na", "Na", "Na", "Na", "Na", "F", "F", "F", "F", "F", "F", "Na", "Na", "Na", "Na", "Na", "Na", "F", "F", "F", "F", "F", "F", "Na", "Na", "Na", "Na", "Na", "Na", "F", "F", "F", "F", "F", "F", "Na", "Na", "Na", "Na", "Na", "Na", "F", "F", "F", "F", "F", "F", "Na", "Na", "Na", "Na", "Na", "Na", "Hf", "Hf", "Hf", "Hf", "Hf", "Hf", "Hf", "Hf", "Hf", "Hf", "Hf", "Hf", "Hf", "Hf", "Hf", "Hf", "Hf", "Hf", "Hf", "Hf", "Hf", "Hf", "Hf", "Hf", "Hf", "Hf", "Hf", "Hf", "Hf", "Hf", "Hf", "Hf", "Hf", "Hf", "Hf", "Hf", "Hf", "Hf", "Hf", "Hf"], "positions_angstrom": [[-9.696, 11.424, 5.5], [-6.464, 6.853, 5.5], [-6.464, 11.424, 5.5], [-3.232, 6.853, 5.5], [-0.0, 2.282, 5.5], [-0.0, 6.853, 5.5], [-9.695, 9.138, 5.534], [-3.231, 9.138, 5.534], [-6.463, 9.138, 5.534], [-3.231, 4.568, 5.534], [-9.695, 13.709, 5.534], [0.001, 4.568, 5.534], [-8.079, 9.139, 7.065], [-4.847, 4.569, 7.065], [-4.847, 9.139, 7.065], [-1.615, 4.569, 7.065], [-11.311, 9.139, 7.065], [1.616, 4.569, 7.065], [-8.08, 11.424, 7.053], [-4.848, 6.854, 7.053], [-8.08, 6.854, 7.053], [-1.616, 6.854, 7.053], [-11.312, 11.424, 7.053], [-1.616, 2.283, 7.053], [-9.696, 11.427, 8.72], [-6.464, 6.856, 8.72], [-9.696, 6.856, 8.72], [-3.232, 6.856, 8.72], [0.0, 2.285, 8.72], [-3.232, 2.285, 8.72], [-9.696, 9.141, 8.72], [-6.464, 4.571, 8.72], [-6.464, 9.141, 8.72], [-3.232, 4.571, 8.72], [0.0, 0.0, 8.72], [0.0, 4.571, 8.72], [-8.058, 9.125, 10.394], [-4.86, 4.571, 10.387], [-4.861, 9.156, 10.447], [-1.585, 4.569, 10.438], [-11.31, 9.143, 10.292], [1.615, 4.58, 10.369], [-8.079, 11.434, 10.318], [-4.859, 6.878, 10.316], [-8.086, 6.857, 10.32], [-1.61, 6.848, 10.308], [1.622, 2.268, 10.316], [-1.606, 2.288, 10.324], [-9.685, 11.413, 11.913], [-6.391, 6.858, 12.027], [-6.443, 11.415, 11.936], [-3.234, 6.866, 11.844], [-0.042, 2.33, 11.953], [-0.024, 6.849, 12.006], [-9.718, 9.135, 11.969], [-3.23, 9.132, 12.001], [-6.554, 9.185, 12.082], [-3.264, 4.585, 11.923], [3.267, 4.556, 11.948], [0.146, 4.551, 12.021], [-8.348, 9.014, 13.873], [-6.227, 3.821, 14.115], [-5.522, 9.513, 14.057], [-3.495, 5.215, 14.021], [-11.316, 9.14, 13.346], [1.861, 4.53, 13.774], [-8.106, 11.525, 13.571], [-4.791, 7.068, 13.678], [-8.027, 6.89, 13.501], [-1.692, 6.682, 13.594], [1.632, 2.167, 13.518], [-1.626, 2.235, 13.616], [-6.08, 6.863, 16.75], [-2.924, 8.363, 16.217], [-8.532, 8.827, 16.025], [-5.673, 9.968, 16.172], [-11.142, 10.555, 16.573], [-8.256, 11.873, 16.683], [-13.692, 12.359, 16.563], [-10.881, 13.671, 15.943], [-16.247, 14.151, 16.113], [-13.389, 15.544, 16.644], [-6.802, 8.723, 18.872], [-3.939, 9.789, 18.892], [-9.373, 10.275, 18.908], [-6.246, 11.775, 18.828], [-11.831, 12.298, 18.87], [-9.062, 13.646, 18.878], [-14.56, 13.992, 18.904], [-11.513, 15.377, 18.885], [-3.988, 6.738, 18.833], [-14.186, 17.392, 18.859], [-5.996, 6.865, 21.452], [-3.087, 8.236, 21.452], [-8.582, 8.693, 21.452], [-5.673, 10.064, 21.452], [-11.167, 10.521, 21.452], [-8.258, 11.893, 21.452], [-13.753, 12.35, 21.452], [-10.844, 13.721, 21.452], [-16.338, 14.178, 21.452], [-13.43, 15.549, 21.452], [-6.75, 8.541, 23.966], [-3.842, 9.912, 23.966], [-9.336, 10.369, 23.966], [-6.427, 11.74, 23.966], [-11.921, 12.197, 23.966], [-9.013, 13.568, 23.966], [-14.507, 14.026, 23.966], [-11.598, 15.397, 23.966], [-4.165, 6.712, 23.966], [-14.184, 17.225, 23.966]]}, "notes_on_the_results": {"warnings": ["The ceramic's top, from which the height is taken, is at its highest F, and 0.60 Å above the bare face's. Of the atoms in its outer 1 Å, 5 of 6 F have risen by 0.26 to 0.60 Å, 3 of 6 Na have risen by 0.12 to 0.20 Å and 1 of 6 F has sunk by 0.17 Å. The rest have kept their heights within 0.1 Å."]}, "run_times": ["search of a film's placings with PET-MAD (112 atoms): 102 s on 16 vCPUs (AMD EPYC).", "r²SCAN+rVV10 relaxation of a slab, 6 runs (40 to 112 atoms): 61 to 978 s each on 16 vCPUs (AMD EPYC, Intel Xeon).", "r²SCAN+rVV10 levels of a slab (112 atoms): 112 s on 16 vCPUs (AMD EPYC)."]}